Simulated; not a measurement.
{"formula": "NbRh", "space_group": "Pmma", "property": "plasma frequency and Fermi velocity", "method": {"name": "r²SCAN", "program": "The DFT code and BoltzTraP2 26.3.1", "known_error": "In our tests on 28 metals, its plasma frequencies missed the measured ones by 13% in the median and were mostly too high, most of all in the magnets Fe and FeSn, at 1.7 and 2.6 times the measured."}, "notes": ["BoltzTraP2 interpolated the bands from 1304 irreducible k-points. The sums over the Fermi surface are at 300 K, without spin–orbit coupling. The plasma frequency is Drude's, unscreened. All electrons are taken to have one mean free path λ, which isn't calculated. Correlations that make electrons heavier are left out."], "caution": "The crystal's structure or ground state is in some doubt; see the notes after the results.", "values": {"plasma_frequency_eV": 5.43, "rms_fermi_velocity_1e5_m_per_s": 4.66, "resistivity_times_mean_free_path_1e-16_ohm_m2": 8.26, "lowest_plasma_frequency_eV": 4.32, "highest_plasma_frequency_eV": 5.96, "resistivity_times_mean_free_path_along_best_axis_1e-16_ohm_m2": 6.7, "resistivity_times_mean_free_path_along_worst_axis_1e-16_ohm_m2": 12.4}, "structure": {"cell": {"a": 13.683, "b": 2.843, "c": 4.826}, "sites": [["Nb", "2e", 0.25, 0, 0.0471], ["Nb", "4i", 0.0846, 0, 0.6704], ["Rh", "2f", 0.25, 0.5, 0.5345], ["Rh", "4j", 0.0826, 0.5, 0.1724]], "relaxed_in": "r²SCAN", "starting_structure": "a calculated one from the Materials Project"}, "ground_state": {"method": "r²SCAN", "program": "dft", "energy_above_hull_meV_per_atom": 6, "magnetic_order": "none"}, "notes_on_the_results": {"notes": ["The plasma frequency is 5.96 eV along b, 5.85 along c and 4.32 along a, with a root mean square of 5.43.", "The resistivity times λ is 6.70 × 10⁻¹⁶ Ω m² along b, 7.51 along c and 12.4 along a, with a harmonic mean of 8.26.", "The remaining notes are on the crystal's structure and ground state.", "Another structure of this formula, a measured one (COD 2310202) in space group P4/mmm, lies 6 meV per atom below the crystal."]}, "run_times": {"this_property": ["r²SCAN single point with band energies, 8 runs (12 atoms, 224 k-points): from 11 s (bands at 90 k-points) to 58 s (bands at 652 k-points) on 16 vCPUs, summing to 3.7 min.", "BoltzTraP2, band interpolation and Boltzmann transport, 4 runs (12 atoms, 18 bands): from 6 s (90 irreducible k-points) to 16 s (1,304 irreducible k-points) on 4 vCPUs (AMD EPYC), summing to 38 s.", "Together these used 61 vCPU-minutes."]}}